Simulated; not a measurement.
{"formula": "Ca9CdO10", "space_group": "C2/m", "property": "point defect", "of": {"defect": "Li on Ca's site", "site": ["Ca", "2a", 0, 0, 0]}, "method": {"name": "r²SCAN supercell at one k-point, searched from several starting structures in PBEsol, corrected for its size, and set against HSE06's band edges", "program": "VASP 6.6.1, with our DFT code for the band edges and the permittivity, and pydefect 0.10.1 for the correction", "known_error": "Twenty-four acceptors' levels were 0.26 eV from measured ones on average, and mostly too deep, and localised holes were up to 0.8 eV too deep; formation energies were 0.5 eV off for Schottky and Frenkel pairs, nearly all in halides, and a like calculation of neutral oxygen vacancies was 0.8 eV off."}, "notes": ["Charges from +3 to −1 were calculated, in a supercell of 60 atoms whose images lie 9.6 Å apart. There, at one mean-value k-point, away from Γ, VASP relaxed 17 defect structures with PBEsol, and then, with r²SCAN, the best at each charge that the defect held. A relaxation stops, often at its first step in the second functional, once it is predicted to gain under 4 meV more in the first or 8 meV in the second, and that gain is counted. One that runs out of steps may have up to 50 meV left. The size correction (after Kumagai and Oba) uses a static permittivity of 14.3. Of three sites it is on the one that is lowest at a charge of −1, by 0.02 and 0.03 eV in PBEsol. Its other charges were started only there, and on another site its levels may differ. Of the five sites that Ca has, only three were calculated.", "The remaining notes are on the crystal's structure and ground state.", "The gap in r²SCAN is typically 20 to 30% too narrow, by our tests."], "caution": "Some of these results are doubtful; see the notes after them.", "values": {"host_band_gap_eV": 5.09, "stable_charges": [0, -1], "further_charges_may_be_stable": true, "transition_levels": [{"charges": "0/-1", "above_valence_band_eV": 1.03, "below_conduction_band_eV": 4.06, "kind": "hole localised at the defect"}], "formation_energy_with_fermi_level_at_valence_band_top_eV": {"+1": 1.92, "0": 1.51, "-1": 2.54}, "formation_energy_with_fermi_level_in_mid_gap_eV": -0.01, "growth_for_these_energies": {"favours_the_defect": "most", "chemical_potentials_from_elements_at_0_K_eV": {"Li": -2.42, "Ca": -5.34}, "in_equilibrium_with": ["O₂ gas at 1000 K and 1 bar", "solid Ca₁₀CdO₁₁ (structure by analogy)", "solid Ca₅CdO₆ from OQMD", "solid Li₂O from the Materials Project"]}, "unpaired_electrons": {"0": 1, "-1": 0}}, "structure": {"cell": {"a": 5.859, "b": 16.909, "c": 5.859, "beta": 109.48}, "sites": [["Ca", "2a", 0, 0, 0], ["Ca", "4g", 0, 0.2006, 0], ["Ca", "4g", 0, 0.4008, 0], ["Ca", "4h", 0, 0.0994, 0.5], ["Ca", "4h", 0, 0.301, 0.5], ["Cd", "2d", 0, 0.5, 0.5], ["O", "4i", 0.2477, 0, 0.7522], ["O", "8j", 0.2481, 0.1006, 0.248], ["O", "8j", 0.2501, 0.1998, 0.75]], "relaxed_in": "r²SCAN", "starting_structure": "a guess, made by putting other elements into another crystal's structure, and relaxing or resizing it with learned potentials"}, "ground_state": {"method": "r²SCAN", "program": "our DFT code", "energy_above_hull_meV_per_atom": 0, "magnetic_order": "none"}, "notes_on_the_results": {"notes": ["Aligned by the mean electrostatic potential, HSE06's valence-band top lies 0.70 eV below r²SCAN's, and its conduction-band bottom 0.22 eV above r²SCAN's, whose gap is 4.17 eV with the supercell's settings. Unless it is said below, a deep level stays put while those edges move, so its depth changes by that edge's shift.", "At the level (0/−1) the hole is localised on a single O (one with 4 Ca, 1 Cd and 1 Li neighbours). Its energy is taken from the orbital that it empties, in the distorted cell with that orbital filled, since r²SCAN would spread it out, and moves with the valence-band top from r²SCAN to HSE06. In our tests holes that spread this far over their neighbours came out 0.2 to 0.3 eV too deep in a cell of the usual size. It isn't known whether the defect can turn positive, since no starting structure put a second hole into the first one's distortion.", "At a charge of −1, it has 6 O at 2.37 to 2.47 Å, where Ca had 6 O at 2.38 Å. At a charge of 0 the defect has the localised hole. 40% of its orbital is on one O, with 15% on one Cd and 36% in all on five more O, up to 4.5 Å away. The first O's 4 bonds to Ca, of 2.35 Å, lengthen by 0.05 Å, its bond to Cd, of 2.37 Å, shortens by 0.14 Å, and its bond to Li, of 2.39 Å, lengthens by 0.50 Å. The O moves 0.25 Å relative to those neighbours.", "At a charge of +1 it or the atoms near it can rearrange, but the best such structure that was found misses being stable by 0.41 eV where it comes nearest: it has 5 O at 1.95 to 2.51 Å, where Ca had 6 O at 2.38 Å (of which 1 O is now 2.60 Å away), and lies 0.4 Å off the site, and 2 O atoms have moved 0.9 to 1.0 Å towards the defect's site, and two O have formed a bond of 1.55 Å.", "The following capture's numbers are only for information, and aren't settled, since the carrier is loosely trapped, and in GaN such a one's emission came out 0.8 eV too low. At a charge of 0 the defect can capture an electron from the conduction-band bottom, which frees 4.06 eV. The atoms then move, by 1.6 amu^½ Å in mass-weighted distance, and give 0.71 eV to phonons, so the emission peaks at 3.36 eV. Of that relaxation, 0.38 eV is the correction for the cell's size, mostly for the ions' polarisation beyond it. The motion and its forces are only those within the cell. By the forces that set off that motion, the phonons' mean energy is 54 meV, and so the Huang–Rhys factor is 13. That makes the band 0.46 eV wide at half its height in the cold, and 0.52 eV at 300 K. The two states' parabolas cross 4.0 eV up, which is the classical barrier to capture without light. Any error in HSE06's gap passes into these energies.", "By this method a hole also traps itself in the perfect crystal, by 0.51 eV, so no more than the rest of its depth binds it to the defect.", "O₂ is taken as no richer than at 1000 K and 1 bar, and all else is at 0 K. With the Fermi level less than 2.55 eV below the conduction-band bottom its energy is below zero, so it would form until it had pushed the Fermi level back.", "Only the nearest neighbours are listed, so longer bonds may be left out. HSE06 often makes so wide a gap too narrow, by a few tenths of an eV or, in the widest, by over 2 eV, so levels may lie further from one edge or both than is given, and one just inside the true gap may be missed. The edges' error also passes into the formation energies of charged states, and of those with a shallow or localised carrier."]}, "run_times": {"this_property": ["Our DFT code, r²SCAN single point (20 atoms, 40 k-points): 22 s on 4 vCPUs (Intel Xeon).", "Our DFT code, HSE06 single point with band energies (20 atoms, 24 k-points, bands at 4 k-points): 3.2 min on 16 vCPUs (Intel Xeon).", "Our DFT code, r²SCAN single point with band energies (20 atoms, 75 k-points, bands at 4 k-points): 43 s on 4 vCPUs (Intel Xeon).", "Our DFT code, r²SCAN DFPT Γ-point phonons, permittivity and Born charges with their ground state (20 atoms, 40 k-points, further k-points of its own for the field's response): 29 s on 16 vCPUs (AMD EPYC).", "pydefect, finite-size charge corrections, 23 runs: 2 to 4 s each on 4 vCPUs (AMD EPYC), summing to 77 s.", "Its runs, timed or not, include those on the perfect crystal, and any on an element, but not those behind its hull of competing phases."]}}